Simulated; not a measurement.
{"title": "Co-reactant's ligand exchange, on α-cristobalite SiO₂(101) with 4.9 single silanols per nm²: first Zr(MeCp)₂Me(OMe) binds at O–H and loses Me as CH₄; and in this step NH₃ replaces the grafted group's OMe with NH₂, releasing MeOH", "sort": "co-reactant's ligand exchange", "process": "Steps of this sort occur in a co-reactant's half-cycle of atomic layer deposition. These molecules and this surface are one of many combinations that were calculated for comparison, and need not be a working process.", "equation": "O–Zr(MeCp)₂(OMe)* + NH₃ → O–Zr(MeCp)₂(NH₂)* + MeOH", "notation": "A star marks what is bound to the surface. The atoms before a grafted atom count the surface's hydrogens that its ligands have taken, and it may be bonded to more. MeCp is methylcyclopentadienyl, Me is methyl and OMe is methoxo.", "surface": "α-cristobalite SiO₂(101) with 4.9 single silanols per nm², carrying the product of O–H* + Zr(MeCp)₂Me(OMe) → O–Zr(MeCp)₂(OMe)* + CH₄. Its Zr atom is bonded to one O of the face's own", "molecules": ["Zr(MeCp)₂Me(OMe), methoxo(methyl)bis(methylcyclopentadienyl)zirconium", "NH₃, ammonia", "MeOH, methanol"], "series": [{"series": "on α-cristobalite SiO₂(101) with 4.9 single silanols per nm²: first M(MeCp)₂Me(OMe) binds at O–H and loses Me as CH₄; and in this step NH₃ replaces the grafted group's OMe with NH₂, releasing MeOH", "what_changes": "the central atom M", "here": "Zr"}, {"series": "on α-cristobalite SiO₂(101) with 4.9 single silanols per nm²: first Zr(MeCp)₂Me(OMe) binds at O–H and loses Me as CH₄; and in this step HY replaces the grafted group's OMe with Y, releasing MeOH", "what_changes": "the molecule HY", "here": "NH₃"}], "method": {"slab": "The slab was cut from the bulk crystal, with two sheets of tetrahedra. Its lowest layers are held at the bulk's places, and their cut bonds are capped with H. Its top was annealed with the learned potential PET-MAD-S 1.6, and r²SCAN+rVV10 then chose among several forms. The cell has r²SCAN+rVV10's own lattice constants. For this record DFT relaxed all but the 40 held atoms of the slab's 143 (ZrSi₃₂C₁₃H₃₂O₆₅), in a periodic cell of 12.86 by 12.86 Å at 99° (1.63 nm²) that is 27.5 Å high. Any DFT that went into making the slab beforehand, as for its lattice constants, was done in our DFT code, another plane-wave PAW code.", "dft": "Plane-wave PAW DFT in VASP 6.6.1, with a cutoff of 500 eV, the Γ point alone, Gaussian smearing of 0.01 eV and a dipole correction. Each gas is one molecule in a box, at the same cutoff. The PAW datasets are VASP's C_GW_new, H_GW, N_GW_new, O_GW_new, Si and Zr_sv_GW, whose projectors are applied in real space on slabs. Structures were converged on r²SCAN+rVV10's own forces, to 0.03 eV/Å unless a doubt says otherwise, by our optimiser, in which a learned potential only chooses the next point. Each energy is then a single point from a fresh start, with its total moment held at a whole number. Where a closed shell on a slab had orbitals that polarise easily, or a narrow gap, a start with opposed moments was tried too, and a triplet if that won, if the gap was narrow or, in r²SCAN+rVV10, if one atom had filled and empty levels close together. A molecule with a small gap was tried at other total moments. Other methods began from r²SCAN+rVV10's moments, and on a slab kept an open shell's total. The lowest state is given, and that search can miss a lower one. The values in HSE06-D3(BJ), rev-vdW-DF2 and RPBE are such single points on r²SCAN+rVV10's structures, and not those methods' own minima or saddles. RPBE has no dispersion term, so can put a state that dispersion binds, as it does a large adsorbed molecule, far too high. Short launches in RPBE start each run, seed its spins, and print the charges of r²SCAN+rVV10's orbitals, which they then hold still. Their energies and forces, of which VASP can warn, aren't used.", "search": "Paths were searched with the potential PET-MAD (PET-MAD-S 1.6, learned from r²SCAN without spin), with D3(BJ) added. From 3 choices of reacting atoms it relaxed 192 poses with the bonds half made, tried to climb from 32 of them to saddles, and drove the bonds from 20 other starts, and found 8 paths, repeats included. The choices were of these sorts: at the grafted Zr, with the molecule's hydrogen going straight to the OMe; at the grafted Zr, with the molecule's proton passed on by an OH bonded to one Si. A second learned potential made 151 further searches for saddles and relaxed 200 poses of the adsorbed gas. The path that is given began as the second potential's proposal. 5 of the lowest paths were then tried in DFT. The record gives one that runs downhill from the gas if there is one, and otherwise the lowest, preferring those without side reactions. Each saddle has a negative curvature in DFT, and was followed down on both sides. A lower path, or another reaction altogether, may exist. Any barrier between the gas and the path's start wasn't searched for in DFT.", "clusters": "A value “on a cluster” is the slab's in HSE06-D3(BJ), plus the named method's less HSE06-D3(BJ)'s on C11H21NO3SiZr, which is cut from each structure around the reacting atoms, with H on its 6 cut bonds. A gas is its own cluster. Those runs are PySCF's, all-electron and scalar-relativistic (X2C), with density fitting and no counterpoise correction. The functionals are in x2c-TZVPPall with added diffuse functions, and the VV10 and rVV10 terms are evaluated on densities that were converged without them. Whatever the cluster leaves out, such as most of a molecule's binding by dispersion, stays the hybrid's. As a test of the cut, the change from r²SCAN+rVV10 to HSE06-D3(BJ) in the reaction energy differs by 0.00 eV between cluster and slab, or 0% of that value. In six other cases, ωB97M-V's values on a cluster lay a mean 0.07 eV (6%) from its values on the whole slab in our DFT code, mostly binding more, and 0.19 eV (25%) for one adsorption.", "zero_point_terms": "They are harmonic, from the vibrations of 13 atoms at and around the reacting bonds, with all the others held. Each is for r²SCAN+rVV10's own states, and needn't suit a method whose value is between others. DFT's are from central differences of 0.03 Å, which soften the turning of an X–H, so that a free H₂'s or HF's reads up to about 200i cm⁻¹. "}, "known_errors": ["This sort of step missed our check against measurements. Against 4 measured apparent activation energies, of silanes with silica's OH and of water with Al–CH₃, with zero-point terms added, r²SCAN+rVV10 was off by 0.27 eV on average (31% of their mean size), and too low in 2. On the same structures the error was 0.26 eV (30%) in HSE06-D3(BJ), 0.28 eV (33%) in rev-vdW-DF2, 0.48 eV (56%) in RPBE. Of 5 differences over 0.3 eV between those cases, r²SCAN+rVV10 had the right sign in 3, and was off by 0.45 eV (55%) on average. One reference was measured in supercritical CO₂, and one is our slope through two measured rates. No barrier of a metal precursor, or on a nitride, was checked. As a rough test of energies, one molecule's ligand exchanges in r²SCAN+rVV10 released this share of a whole cycle's measured heat, which includes the film's condensation: 72% for Al₂O₃. These checks, and any counts of repeated searches, are from calculations in our DFT code, another code. On our DFT code's structures for 81 cases, VASP's barriers and energies differed from that code's by a mean 0.016 eV in r²SCAN+rVV10 (1.4% of their mean size), by 0.009 eV or less in HSE06-D3(BJ) and RPBE (under 1%), and by 0.031 eV in rev-vdW-DF2 (3%). In the 38 quickest of 64 cases that were repeated whole, r²SCAN+rVV10's values differed by a median 0.013 eV (1%). But three of those searches ended with another path or site, and had values up to fourfold, or 1.5 eV, apart.", "In 97 random steps of this kind, searched with one potential, a second search with twice the tries found a path more than 0.1 eV lower, or one with no barrier, in 16, where barriers averaged 0.9 eV. Three slower ones hadn't ended, and neither search can find a mechanism that wasn't among its routes.", "In our DFT code, a finer k-mesh moved barriers and reaction energies by under 0.01 eV on average (under 1%), and by 0.17 eV at most.", "Energies are electronic ones, extrapolated to no smearing, with no zero-point, thermal or entropy terms and no spin–orbit coupling. They hold for this slab and coverage, and the slab's size wasn't varied for this case."], "reacting_bonds": {"site_and_mechanism": "at the grafted Zr, with the molecule's proton passed on by an OH bonded to one Si", "bonds_to_form": ["Zr112–N144", "H145–O98", "H102–O140"], "bonds_to_break": ["N144–H145", "O98–H102"], "bonds_free_to_break_or_stay": ["Zr112–O140"]}, "outcome": "Three saddles were found on the path. The path's largest rise is from the adsorbed complex to the products apart.", "values": [{"quantity": "barrier", "definition": "The energy of saddle 1 less that of the adsorbed complex. It's the path's largest rise from a minimum to a later saddle. The path itself starts 0.37 eV above the latter, and no barrier between those two was calculated.", "eV": null}, {"quantity": "saddle's energy from the gas", "definition": "The energy of saddle 1 less that of the reactants apart. It's negative where the saddle lies below the gas's level.", "eV": null}, {"quantity": "reverse barrier", "definition": "The energy of saddle 1 less that of intermediate 2. It's the largest such rise on the way back from the path's end.", "eV": null}, {"quantity": "largest rise", "definition": "Each method's own largest rise from one state to a later one, between the reactants and the products, among the states that it calculated. In r²SCAN+rVV10 it's from the adsorbed complex to the products apart.", "eV": {"r²SCAN+rVV10": 1.31, "HSE06-D3(BJ)": 1.24, "rev-vdW-DF2": 1.28, "RPBE": 0.74, "ωB97M-V on a cluster": 1.21}, "agreement": "The slab's 3 methods with dispersion span 0.07 eV, or 5% of r²SCAN+rVV10's value.", "zero_point_term_to_add_eV": {"r²SCAN+rVV10": -0.07}}, {"quantity": "adsorption energy", "definition": "The energy of the adsorbed complex less that of the reactants apart. It's negative where the gas binds, before it reacts. Only places near the reacting sites were searched.", "eV": {"r²SCAN+rVV10": -0.53, "HSE06-D3(BJ)": -0.52, "rev-vdW-DF2": -0.54, "RPBE": -0.19, "ωB97M-V on a cluster": -0.43}, "agreement": "The slab's 3 methods with dispersion agree on the sign, and span 0.02 eV, or 4% of r²SCAN+rVV10's value. RPBE, without dispersion, has the same sign as r²SCAN+rVV10.", "zero_point_term_to_add_eV": {"r²SCAN+rVV10": 0.08}}, {"quantity": "reaction energy", "definition": "The energy of the products apart less that of the reactants apart. It's negative where the step releases energy. The surface after was relaxed from this path's end, and may not be in its lowest form.", "eV": {"r²SCAN+rVV10": 0.79, "HSE06-D3(BJ)": 0.72, "rev-vdW-DF2": 0.74, "RPBE": 0.53, "ωB97M-V on a cluster": 0.78}, "agreement": "The slab's 3 methods with dispersion agree on the sign, and span 0.07 eV, or 9% of r²SCAN+rVV10's value. RPBE, without dispersion, has the same sign as r²SCAN+rVV10.", "zero_point_term_to_add_eV": {"r²SCAN+rVV10": 0.01}}, {"quantity": "reaction energy before anything leaves", "definition": "The energy of the path's end less that of the reactants apart.", "eV": {"r²SCAN+rVV10": -0.11, "HSE06-D3(BJ)": -0.15, "rev-vdW-DF2": -0.1, "RPBE": 0.19, "ωB97M-V on a cluster": -0.05}, "agreement": "The slab's 3 methods with dispersion agree on the sign, and span 0.05 eV, or 45% of r²SCAN+rVV10's value. RPBE, without dispersion, has the opposite sign to r²SCAN+rVV10.", "zero_point_term_to_add_eV": {"r²SCAN+rVV10": 0.06}}, {"quantity": "desorption energy of what leaves", "definition": "The energy of the products apart less that of the path's end. It includes the surface's relaxation afterwards, and no barrier to it was searched for.", "eV": {"r²SCAN+rVV10": 0.89, "HSE06-D3(BJ)": 0.87, "rev-vdW-DF2": 0.84, "RPBE": 0.34, "ωB97M-V on a cluster": 0.82}, "agreement": "The slab's 3 methods with dispersion agree on the sign, and span 0.05 eV, or 6% of r²SCAN+rVV10's value. RPBE, without dispersion, has the same sign as r²SCAN+rVV10.", "zero_point_term_to_add_eV": {"r²SCAN+rVV10": -0.05}}], "notes": ["Where two minima follow each other on the path, the saddle between them wasn't located. They can differ in conformation or in bonding.", "A separate search over sites and conformers found no product of this equation alone that lies more than 0.05 eV below this path's.", "No rate is given, since the barrier or the vibrations that were calculated don't support one.", "HSE06-D3(BJ)'s exact exchange is on VASP's coarser grid (PRECFOCK = Fast). "], "states": {"about": "All of these are r²SCAN+rVV10's, unless a key names another method. An atom's number is its place in the cell, and a bonded neighbour is any atom within about 1.3 times the sum of the covalent radii, which at a saddle can be a mere contact. Energies count from the surface before the step, with any arriving gas far away. An imaginary wavenumber is from DFT's curvature along a direction that the optimiser's model gave, so its size is roughly a lower limit. Stiff vibrations are the harmonic ones above 1300 cm⁻¹, of the atoms around the reacting bonds alone. A slab's gap and edges are those of the whole thin slab at its k-points, surface states and underside included, so they aren't the material's own. Where a molecule has no bound empty level, its LUMO is a state of its box. The dipole is the whole cell's, and is positive where its positive end is on top. Bader's charges are from VASP's smooth valence density, in basins that critic2 found, and in tests lay up to 0.23 e from those of our DFT code (about 6% of Si's, and 10% of H's). Bader's charges are left out where their basins were doubtful, and on a slab with covalent bonds between like atoms, where their signs can mislead. Hirshfeld's are on another scale, and are usually several times smaller. ", "in_order": [{"state": "the surface before the step", "is": "a minimum", "lengths_Å": {"H102–O140": 1.86, "O98–H102": 0.98, "Zr112–O140": 2.06}, "stiff_vibrations_per_cm": [1468, 1481, 1487, 2980, 3050, 3065, 3503], "bonded_neighbours_Å": {"O98": "H102 0.98, Si74 1.61", "H102": "O98 0.98", "O140": "C139 1.42, Zr112 2.06"}, "hirshfeld_charges_e": {"O98": -0.29, "H102": 0.12, "O140": -0.28}, "gap_eV": {"r²SCAN+rVV10": 3.79, "HSE06-D3(BJ)": 4.61}, "band_edges_from_the_vacuum_eV": {"r²SCAN+rVV10": {"highest_filled": -5.47, "lowest_empty": -1.69}, "HSE06-D3(BJ)": {"highest_filled": -5.89, "lowest_empty": -1.28}}, "dipole_e_Å": 0.67}, {"state": "the arriving gas", "is": "a molecule of NH₃", "lengths_Å": {"N144–H145": 1.01}, "stiff_vibrations_per_cm": [1663, 1665, 3449, 3570, 3574], "bonded_neighbours_Å": {"N144": "H146 1.01, H145 1.01, H147 1.01", "H145": "N144 1.01"}, "bader_charges_e": {"N144": -1.23, "H145": 0.41}, "hirshfeld_charges_e": {"N144": -0.3, "H145": 0.1}, "homo_lumo_gap_eV": {"r²SCAN+rVV10": 6.21, "HSE06-D3(BJ)": 6.75}}, {"state": "the adsorbed complex", "is": "a minimum off the path, the lowest that was found with the gas whole, which may lie at another site", "energy_eV": -0.53, "lengths_Å": {"N144–H145": 1.01, "N144–H102": 1.56, "H147–O140": 2.01}, "bonded_neighbours_Å": {"H102": "O98 1.05", "O140": "C139 1.39, Zr112 1.98", "N144": "H145 1.01, H146 1.02, H147 1.02", "H145": "N144 1.01", "H147": "N144 1.02"}, "hirshfeld_charges_e": {"H102": 0.09, "O140": -0.3, "N144": -0.2, "H145": 0.12, "H147": 0.09}, "gap_eV": {"r²SCAN+rVV10": 3.93, "HSE06-D3(BJ)": 4.76}, "dipole_e_Å": 0.65}, {"state": "the path's start", "is": "a minimum", "energy_eV": -0.15, "lengths_Å": {"Zr112–N144": 4.67, "H145–O98": 6.68, "H102–O140": 1.86, "N144–H145": 1.02, "O98–H102": 0.98, "Zr112–O140": 2.06}}, {"state": "saddle 1", "is": "a saddle", "energy_eV": 0.05, "lengths_Å": {"Zr112–N144": 3.05, "H145–O98": 5.42, "H102–O140": 1.9, "N144–H145": 1.01, "O98–H102": 0.97, "Zr112–O140": 2.08}, "angles_deg": {"H145–N144–Zr112": 118, "O140–Zr112–N144": 70, "N144–H145–O98": 94, "H102–O98–H145": 47, "O98–H102–O140": 145, "Zr112–O140–H102": 111}, "bonded_neighbours_Å": {"O98": "H102 0.97, Si74 1.61", "H102": "O98 0.97", "O140": "C139 1.42, Zr112 2.08", "N144": "H146 1.01, H145 1.01, H147 1.02", "H145": "N144 1.01"}, "hirshfeld_charges_e": {"O98": -0.28, "H102": 0.12, "O140": -0.28, "N144": -0.23, "H145": 0.11}, "gap_eV": {"r²SCAN+rVV10": 3.82, "HSE06-D3(BJ)": 4.61}, "dipole_e_Å": 1.02}, {"state": "intermediate 1", "is": "a minimum", "energy_eV": 0.0, "lengths_Å": {"Zr112–N144": 2.58, "H145–O98": 5.09, "H102–O140": 1.85, "N144–H145": 1.01, "O98–H102": 0.98, "Zr112–O140": 2.11}}, {"state": "intermediate 2", "is": "a minimum", "energy_eV": -0.35, "lengths_Å": {"Zr112–N144": 2.27, "H145–O98": 1.89, "H102–O140": 1.51, "N144–H145": 1.03, "O98–H102": 1.04, "Zr112–O140": 5.39}, "bonded_neighbours_Å": {"O98": "H102 1.04, Si74 1.61", "H102": "O98 1.04", "Zr112": "O105 1.97, N144 2.27, 10 C at 2.49 to 2.60", "O140": "C139 1.40", "N144": "H146 1.02, H147 1.03, H145 1.03, Zr112 2.27", "H145": "N144 1.03"}, "hirshfeld_charges_e": {"O98": -0.29, "H102": 0.1, "O140": -0.2, "N144": -0.23, "H145": 0.1}, "gap_eV": {"r²SCAN+rVV10": 3.52, "HSE06-D3(BJ)": 4.46}, "dipole_e_Å": 1.13}, {"state": "saddle 2", "is": "a saddle", "energy_eV": -0.32, "lengths_Å": {"Zr112–N144": 2.26, "H145–O98": 1.78, "H102–O140": 1.19, "N144–H145": 1.05, "O98–H102": 1.23, "Zr112–O140": 5.35}, "angles_deg": {"H145–N144–Zr112": 111, "O140–Zr112–N144": 5, "N144–H145–O98": 158, "H102–O98–H145": 86, "O98–H102–O140": 169, "Zr112–O140–H102": 61}, "bonded_neighbours_Å": {"O98": "H102 1.23, Si74 1.59", "H102": "O140 1.19, O98 1.23", "Zr112": "O105 1.97, N144 2.26, 10 C at 2.49 to 2.60", "O140": "H102 1.19, C139 1.41", "N144": "H146 1.02, H147 1.03, H145 1.05, Zr112 2.26", "H145": "N144 1.05"}, "hirshfeld_charges_e": {"O98": -0.33, "H102": 0.09, "O140": -0.17, "N144": -0.23, "H145": 0.1}, "gap_eV": {"r²SCAN+rVV10": 3.62, "HSE06-D3(BJ)": 4.46}, "dipole_e_Å": 1.19}, {"state": "intermediate 3", "is": "a minimum", "energy_eV": -0.32, "lengths_Å": {"Zr112–N144": 2.26, "H145–O98": 1.72, "H102–O140": 1.09, "N144–H145": 1.06, "O98–H102": 1.36, "Zr112–O140": 5.35}}, {"state": "intermediate 4", "is": "a minimum", "energy_eV": -0.32, "lengths_Å": {"Zr112–N144": 2.26, "H145–O98": 1.7, "H102–O140": 1.07, "N144–H145": 1.06, "O98–H102": 1.4, "Zr112–O140": 5.35}}, {"state": "saddle 3", "is": "a saddle", "energy_eV": -0.1, "lengths_Å": {"Zr112–N144": 2.17, "H145–O98": 1.11, "H102–O140": 1.0, "N144–H145": 1.45, "O98–H102": 1.66, "Zr112–O140": 5.34}, "angles_deg": {"H145–N144–Zr112": 121, "O140–Zr112–N144": 2, "N144–H145–O98": 163, "H102–O98–H145": 91, "O98–H102–O140": 164, "Zr112–O140–H102": 61}, "imaginary_wavenumber_per_cm": 261, "bonded_neighbours_Å": {"O98": "H145 1.11, Si74 1.61", "H102": "O140 1.00", "Zr112": "O105 2.00, N144 2.17, 10 C at 2.50 to 2.61", "O140": "H102 1.00, C139 1.43", "N144": "H146 1.02, H147 1.02, Zr112 2.17", "H145": "O98 1.11"}, "hirshfeld_charges_e": {"O98": -0.29, "H102": 0.11, "O140": -0.16, "N144": -0.32, "H145": 0.09}, "gap_eV": {"r²SCAN+rVV10": 3.87, "HSE06-D3(BJ)": 4.68}, "dipole_e_Å": 0.82}, {"state": "the path's end", "is": "a minimum", "energy_eV": -0.11, "lengths_Å": {"Zr112–N144": 2.14, "H145–O98": 1.03, "H102–O140": 0.99, "N144–H145": 1.66, "O98–H102": 1.71, "Zr112–O140": 5.37}, "bonded_neighbours_Å": {"O98": "H145 1.03, Si74 1.62", "H102": "O140 0.99", "Zr112": "O105 2.01, N144 2.14, 10 C at 2.51 to 2.61", "O140": "H102 0.99, C139 1.43", "N144": "H146 1.01, H147 1.02, Zr112 2.14", "H145": "O98 1.03"}, "hirshfeld_charges_e": {"O98": -0.27, "H102": 0.12, "O140": -0.15, "N144": -0.35, "H145": 0.1}, "gap_eV": {"r²SCAN+rVV10": 3.98, "HSE06-D3(BJ)": 4.79}, "dipole_e_Å": 0.75}, {"state": "the surface after the step", "is": "a minimum", "lengths_Å": {"Zr112–N144": 2.12, "H145–O98": 1.0, "N144–H145": 1.81}, "stiff_vibrations_per_cm": [1541, 3010, 3477, 3563], "bonded_neighbours_Å": {"O98": "H145 1.00, Si74 1.61", "Zr112": "O105 2.03, N144 2.12, 10 C at 2.50 to 2.61", "N144": "H146 1.01, H147 1.02, Zr112 2.12", "H145": "O98 1.00"}, "hirshfeld_charges_e": {"O98": -0.29, "N144": -0.36, "H145": 0.11}, "gap_eV": {"r²SCAN+rVV10": 4.2, "HSE06-D3(BJ)": 5.0}, "band_edges_from_the_vacuum_eV": {"r²SCAN+rVV10": {"highest_filled": -5.58, "lowest_empty": -1.38}, "HSE06-D3(BJ)": {"highest_filled": -6.0, "lowest_empty": -1.0}}, "dipole_e_Å": 0.6}, {"state": "the leaving gas", "is": "a molecule of CH₄O", "lengths_Å": {"H102–O140": 0.96}, "stiff_vibrations_per_cm": [1368, 1466, 1488, 1501, 2982, 3037, 3104, 3794], "bonded_neighbours_Å": {"H102": "O140 0.96", "O140": "H102 0.96, C139 1.42"}, "bader_charges_e": {"H102": 0.61, "O140": -1.17}, "hirshfeld_charges_e": {"H102": 0.16, "O140": -0.24}, "homo_lumo_gap_eV": {"r²SCAN+rVV10": 6.38, "HSE06-D3(BJ)": 7.04}}]}, "structures": {"about": "Positions in Å of the reacting groups and the atoms that hold them, with the vacuum along +z. The slab is periodic in its plane, so two bonded atoms may be printed a cell apart. The minima and saddles are r²SCAN+rVV10's."}, "run_times": ["search for the lowest product with the learned potential PET-MAD and D3(BJ), 2 runs (147 to 148 atoms): 814 to 922 s each on 16 vCPUs (AMD EPYC).", "first guesses at the step's saddles with the learned potential PET-MAD and D3(BJ), 2 runs (147 to 148 atoms): 817 to 912 s each on 16 vCPUs (AMD EPYC).", "relaxations with a learned potential, and not DFT, 3 runs (141 to 147 atoms): 48 to 66 s each on one shared H100.", "checks of the proposed structures with the learned potential PET-MAD and D3(BJ), 3 runs (147 to 148 atoms): 80 to 464 s each on 8 vCPUs (AMD EPYC, Intel Xeon).", "search for the step's paths with the learned potential PET-MAD and D3(BJ) (147 atoms): 13,644 s on 16 vCPUs (AMD EPYC).", "searches for saddles and their ends with a learned potential, and not DFT, 3 runs (147 atoms): 33 to 796 s each on one shared H100.", "single points of a molecule or a capped cluster in HSE06-D3(BJ), ωB97M-V, r²SCAN+rVV10, in a triple-zeta basis, in PySCF, 8 runs (32 to 38 atoms): 366 to 691 s each on 16 vCPUs (AMD EPYC, Intel Xeon).", "single points of a molecule or a capped cluster in HSE06-D3(BJ), ωB97M-V, r²SCAN+rVV10, in a triple-zeta basis, in PySCF, 2 runs (4 to 6 atoms): 7 to 28 s each on 8 vCPUs (AMD EPYC, Intel Xeon)."]}